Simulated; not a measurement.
{"film": "amorphous InGaZnO₄ (cooled at 3 K/ps)", "defect": "an oxygen vacancy", "method": "Plane-wave PAW DFT in VASP 6.6.1, with the potentials In_d, Ga_d_GW, Zn, O and H, at 450 eV, in a periodic amorphous cell of about 72 metal atoms, made self-consistent at the one k-point (¼, ¼, ¼). Each run begins with a rough one in PBEsol, which in a charged cell gives a BRMIX warning, as it starts from neutral atoms. Every run is a single point at a structure that r²SCAN relaxed in our DFT code, in a cell that a learned potential had quenched. A defect's structure is a minimum from a search about one site. It needn't be the lowest there, nor its charge the stable one. The cell has one defect for about 100 O, and a uniform background cancels any charge. Its O are matched to the perfect film's by the least movement, which also names any vacant site, and a distance from the defect is from the nearest of that site and its H. The O K edge is the absorption of X-rays by one O's 1s electron, in the dipole approximation, as the mean of three polarisations. The cell is made self-consistent, without spin, with a whole 1s electron or half of one taken from that O and from the cell, in the meta-GGA r²SCAN or LAK. With that density held, the empty levels are found at four special k-points. A line's energy is its level, plus the cost in total energy of the whole hole in the same functional, plus one constant for each method, which puts crystalline ZnO's highest peak at 537.6 eV, the median of seven published spectra, which span 1.1 eV. Lines are Gaussians, 1 eV wide at half height, and there are no vibrations or excitations of a second electron. Everything is for 528 to 548 eV. The edge is where the cross-section first reaches 0.25 Mb, the mean energy is weighted by it, and a peak is a maximum that stands out by 3% of the highest. An initial-state shift is the depth of r²SCAN's 1s level with no hole, less the mean in the perfect cell. For that, the levels of the half of the atoms that lie furthest from the defect are aligned with the perfect cell's. The O is the hydroxyl's, or at a vacancy the one within 4 Å whose level the vacancy changes most, up or down. It's compared with the O at the same site of the perfect film. A film's spectrum would be the mean over all its O. In, Ga and Zn count as bonded to O within 2.65, 2.35 and 2.5 Å, and to H within 2.45, 2.2 and 2.25, and H to O within 1.3.", "film's_making": "The film is modelled by 8 cubic, periodic and stoichiometric cells of 168 atoms, with no surface and no hydrogen of their own. A learned potential cooled each from a melt, at 3 K/ps from 1,900 to 700 K, at no pressure. r²SCAN relaxed the cells to zero pressure, though a cube keeps a shear stress of about 1 GPa, and aged them: it put a vacancy (neutral, and +2) or a proton at each O, or a hydride beside each metal atom, relaxed, undid that and relaxed again, and kept any form that was over 0.04 eV lower with no O–O or metal–metal bond. A wider search can still find lower ones. A sputtered or ALD film isn't made so, and its structure may differ.", "known_errors": "At three sites in r²SCAN with a whole hole, a 3×3×3 mesh in place of the four k-points changed the cross-section by 1% on average, and moved the edge and peaks by at most 0.1 eV, though a faint peak can come or go. No larger cell was tried, and no second code has repeated a spectrum.", "lab_check": "Six measured peaks of crystalline β-Ga₂O₃, In₂O₃ and Mg(OH)₂ were compared with our nearest ones. On the scale that we had fixed beforehand, from the highest peaks of ZnO and MgO, r²SCAN's with a whole hole were 1.0 eV off on average, or 30% of the peaks' spacing, which misses our bar of 15%. That matched different peaks of MgO, so after seeing the spectra we set the scale here on ZnO alone. On it the miss is 0.5 eV (15%) with a whole hole in either functional, which is no fresh test. Half a hole does as well on the oxides, but gives no separate first peak in the hydroxide. The heights weren't checked, and we found no measured spectrum of a film like these or of a defect.", "series": "O K edges: oxygen vacancies in amorphous InGaZnO₄ (cooled at 3 K/ps)", "cell": {"name": "cell 2, site 90", "atoms_with_no_defect": "In24 Ga24 Zn24 O96", "side_Å": 12.95, "film's_density_g/cm³": 5.88}, "charge": "0", "metals_about_the_vacant_site_in_the_perfect_film": "Ga2Zn", "atoms_within_4_Å_of_the_defect_or_described_below,_by_their_numbers_in_this_cell,_xyz_in_Å": "the vacant site: 0.00 0.00 0.00; Ga 35: -1.11 -0.81 0.28; Zn 53: 0.53 0.20 -1.33; Ga 37: 1.39 0.82 1.33; O 79: 2.10 0.90 -0.33; O 76: -0.02 0.59 2.55; O 120: -2.48 0.15 1.15; O 116: -0.76 -2.09 1.73; O 134: 0.34 1.97 -2.20; O 136: -2.05 -2.15 -0.65; O 77: 2.34 -0.58 2.20; O 117: 1.31 -0.89 -2.89; O 103: 0.16 3.29 0.67; Zn 51: 0.29 -3.44 0.82; O 99: -1.87 -0.52 -3.04; Zn 57: -2.03 0.84 2.86; In 21: 0.63 -1.41 3.30; In 6: -0.85 3.44 -1.31; O 75: 2.19 2.32 2.25; O 135: 3.66 -1.36 -0.44; Ga 47: 3.26 1.87 -1.32; O 164: 1.62 -3.60 -0.63", "about_this_form": ["The perfect film here is a lower form of the cell, to which the search for this defect led."], "O": "atom 77", "is": "the most changed O within 4 Å", "neighbours_(and_how_many_O_each_metal_has)": "Ga at 1.90 Å (4 O), In at 2.20 Å (7 O), In at 2.21 Å (6 O), In at 2.57 Å (6 O)", "from_the_defect_Å": 3.27, "in_the_perfect_film": "Ga at 1.98 Å (5 O), In at 2.16 Å (4 O), In at 2.22 Å (6 O), In at 2.32 Å (6 O)", "moved_from_there_Å": 0.2, "initial-state_shift_in_r²SCAN_eV": -0.36, "of_which_the_change_from_the_perfect_film_eV": -0.64, "absorption_in_the_perfect_film": {"cross-section_in_Mb_at_every_0.5_eV_from_528_eV": {"r²SCAN, whole hole": "0.00 0.00 0.00 0.00 0.00 0.01 0.04 0.12 0.26 0.49 0.77 0.91 0.84 0.82 0.84 0.84 0.79 0.83 1.00 1.06 0.99 0.88 0.76 0.65 0.58 0.49 0.42 0.36 0.31 0.28 0.29 0.28 0.26 0.26 0.27 0.24 0.23 0.24 0.26 0.26 0.26", "r²SCAN, half a hole": "0.00 0.00 0.00 0.00 0.01 0.03 0.08 0.18 0.32 0.52 0.75 0.85 0.82 0.82 0.83 0.83 0.79 0.88 1.09 1.27 1.29 1.25 1.11 0.93 0.78 0.67 0.58 0.49 0.41 0.40 0.38 0.35 0.32 0.32 0.30 0.28 0.28 0.30 0.29 0.28 0.28", "LAK, whole hole": "0.00 0.00 0.00 0.00 0.00 0.01 0.05 0.13 0.26 0.47 0.73 0.88 0.83 0.80 0.86 0.87 0.78 0.80 0.94 0.99 0.92 0.84 0.73 0.63 0.57 0.49 0.42 0.37 0.32 0.28 0.28 0.28 0.26 0.26 0.26 0.24 0.22 0.24 0.26 0.25 0.26"}, "peaks_in_eV_(and_Mb)": {"r²SCAN, whole hole": "533.5 (0.91), 535.2 (0.85), 537.4 (1.06)", "r²SCAN, half a hole": "533.5 (0.85), 537.8 (1.30)", "LAK, whole hole": "533.5 (0.88), 535.3 (0.88), 537.4 (0.99)"}, "edge_eV": {"r²SCAN, whole hole": 531.97, "r²SCAN, half a hole": 531.78, "LAK, whole hole": 531.96}, "mean_energy_eV": {"r²SCAN, whole hole": 538.06, "r²SCAN, half a hole": 538.34, "LAK, whole hole": 538.06}}, "absorption_with_the_defect": {"cross-section_in_Mb_at_every_0.5_eV_from_528_eV": {"r²SCAN, whole hole": "0.00 0.00 0.00 0.00 0.00 0.02 0.06 0.15 0.35 0.74 1.11 1.00 0.63 0.47 0.48 0.60 0.77 0.96 1.02 0.92 0.90 0.95 0.90 0.73 0.56 0.47 0.40 0.34 0.31 0.32 0.34 0.34 0.29 0.25 0.23 0.23 0.25 0.27 0.28 0.30 0.31", "r²SCAN, half a hole": "0.00 0.00 0.00 0.00 0.02 0.05 0.10 0.21 0.42 0.78 1.09 0.96 0.66 0.50 0.51 0.61 0.79 1.01 1.08 1.06 1.14 1.25 1.18 0.99 0.81 0.67 0.54 0.46 0.44 0.43 0.44 0.41 0.33 0.28 0.27 0.29 0.31 0.30 0.32 0.33 0.34", "LAK, whole hole": "0.00 0.00 0.00 0.00 0.00 0.02 0.06 0.15 0.34 0.70 1.06 0.98 0.64 0.48 0.48 0.60 0.76 0.94 0.98 0.87 0.86 0.91 0.87 0.71 0.56 0.47 0.40 0.33 0.31 0.32 0.33 0.33 0.29 0.25 0.23 0.23 0.25 0.27 0.28 0.30 0.32"}, "peaks_in_eV_(and_Mb)": {"r²SCAN, whole hole": "533.1 (1.14), 536.8 (1.02), 538.5 (0.95), 543.2 (0.34)", "r²SCAN, half a hole": "533.1 (1.10), 538.6 (1.26)", "LAK, whole hole": "533.1 (1.09), 536.8 (0.99), 538.6 (0.91)"}, "edge_eV": {"r²SCAN, whole hole": 531.8, "r²SCAN, half a hole": 531.64, "LAK, whole hole": 531.81}, "mean_energy_eV": {"r²SCAN, whole hole": 538.12, "r²SCAN, half a hole": 538.35, "LAK, whole hole": 538.14}}, "change_from_the_perfect_film_eV": {"edge": {"r²SCAN, whole hole": -0.18, "r²SCAN, half a hole": -0.14, "LAK, whole hole": -0.15}, "mean energy": {"r²SCAN, whole hole": 0.06, "r²SCAN, half a hole": 0.02, "LAK, whole hole": 0.08}}, "run_times": ["r²SCAN ground state, with core levels and field gradients, in VASP, 2 runs (167 to 168 atoms): 637 to 954 s each on 16 vCPUs (AMD EPYC, Intel Xeon).", "r²SCAN single point with a core hole, and its absorption at that density, in VASP, 2 runs (167 to 168 atoms): 1,555 to 2,811 s each on 16 vCPUs (Intel Xeon).", "r²SCAN single point with half a core hole, and its absorption at that density, in VASP, 2 runs (167 to 168 atoms): 1,458 to 2,131 s each on 16 vCPUs (Intel Xeon).", "LAK single point with a core hole, and its absorption at that density, in VASP, 2 runs (167 to 168 atoms): 1,496 to 2,858 s each on 16 vCPUs (AMD EPYC, Intel Xeon).", "LAK ground state, with core levels and field gradients, in VASP, 2 runs (167 to 168 atoms): 656 to 738 s each on 16 vCPUs (AMD EPYC, Intel Xeon)."]}